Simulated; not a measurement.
{"formula": "La2Rh4In3", "space_group": "Cmce", "property": "electric field gradients and quadrupole couplings", "method": {"name": "r²SCAN", "program": "dft", "known_error": "In our tests on 74 crystals, 83 quadrupole couplings of various elements lay typically 10% from the measured ones, and within 25% four times in five, though small ones can be far off."}, "notes": ["The gradients are for atoms at rest. Vzz is the tensor's principal value of largest size. A coupling is the size of eQVzz/h, for the isotope's tabulated quadrupole moment Q (Stone, IAEA, INDC(NDS)-0833, 2021). A site's number counts its element's sites in the structure's order.", "Spin–orbit coupling is left out, which can move the gradients at and beside In. In our tests it moved some heavy elements' by next to nothing, and Bi's in Bi₂Se₃ by over half."], "caution": "Some of these results are doubtful; see the notes after them.", "structure": {"cell": {"a": 6.014, "b": 17.406, "c": 7.084}, "sites": [["La", "8f", 0, 0.1038, 0.4236], ["Rh", "8e", 0.25, 0.422, 0.25], ["Rh", "8f", 0, 0.1646, 0.0297], ["In", "4a", 0, 0, 0], ["In", "8e", 0.25, 0.2647, 0.25]], "relaxed_in": "r²SCAN", "starting_structure": "a calculated one from the Open Quantum Materials Database"}, "values": {"sites": {"La": {"Vzz_1e21_V_per_m2": -4.99, "asymmetry": 0.67, "isotope": "139La", "quadrupole_coupling_size_MHz": 24.9, "highest_NQR_line_MHz": 5.08}, "Rh1": {"Vzz_1e21_V_per_m2": 15.6, "asymmetry": 0.25}, "Rh2": {"Vzz_1e21_V_per_m2": -6.96, "asymmetry": 0.54}, "In1": {"Vzz_1e21_V_per_m2": -15.7, "asymmetry": 0.69, "Vzz_axis": "at 35° to its shortest bond (to Rh)", "isotope": "115In", "quadrupole_coupling_size_MHz": 293, "highest_NQR_line_MHz": 47.0}, "In2": {"Vzz_1e21_V_per_m2": -9.59, "asymmetry": 0.57, "Vzz_axis": "along b (towards a neighbouring Rh)", "isotope": "115In", "quadrupole_coupling_size_MHz": 179, "highest_NQR_line_MHz": 29.0}}}, "ground_state": {"method": "r²SCAN", "program": "dft", "energy_above_hull_meV_per_atom": 0, "magnetic_order": "none"}, "notes_on_the_results": {"notes": ["By Löwdin's projections, In1's p orbital along the axis of Vzz holds 0.86 electrons, and the two across it 0.70 each on average; In2's p orbital along the axis of Vzz holds 0.75 electrons, and the two across it 0.66 each on average. These counts move charge from anions to cations, so they compare only between sites with like neighbours, and to about 0.03 electron. In our tests an imbalance of under 0.2 electron followed the gradient poorly.", "At La, Rh1 and Rh2, a coarser mesh of k-points may change the gradient by up to a quarter, or by 0.04 × 10²¹ V/m² where it is small."]}, "run_times": {"this_property": ["r²SCAN single point with electric field gradients, 2 runs (18 atoms): 21 s (240 k-points) and 24 s (540 k-points) on 16 vCPUs.", "r²SCAN single point (18 atoms, 240 k-points): 21 s on 16 vCPUs (AMD EPYC).", "Together these used 18 vCPU-minutes."]}}